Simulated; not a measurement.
{"formula": "Rb2UBr2Cl4", "space_group": "C2/m", "property": "orbital make-up of the electronic states", "method": {"name": "r²SCAN+U (U = 1 eV on uranium), with Löwdin's projections of the states", "program": "dft", "known_error": "We haven't tested it with a U on an f shell, and without a U another choice of orbitals often changes a share by 10 to 60% of itself, and typically moves a centre by 0.1 eV, or by 0.3 for an early metal's d and 0.7 for a metal's p."}, "notes": ["The DFT code projects the states on free atoms' orbitals, made orthogonal by Löwdin's method, and our own script averages over energy, so counts and shares are approximate.", "A shell's centre is the mean energy of the middle 80% of its filled states, over all its element's atoms, and its marks are the means around their 10% and 90% points. Its count includes its share of the bonds, so a formally empty shell has one too.", "Energies are from the valence-band top, and states are counted down to −12 eV, or −17 for Rb 4p, U 6d, Br 4p and Cl 3p. A shell may have gaps between its marks, so its centre is a mean and needn't be a level. Weight in a distant band can pull a mark far out, and the centre too.", "The U lowers the filled states of the shell that it acts on and raises the empty ones, so these figures depend on its size.", "In reality the 5f states of U are much changed by spin–orbit coupling and by correlation, which are left out, so their figures are only a rough guide.", "The shares of the highest filled and the lowest empty state are means over any states that are degenerate with them. Those within 0.3 eV can differ, since a flatter band nearby can outweigh that state.", "The rest of the states lies in shells that aren't named, such as most elements' outer s, or in no orbital, as between the atoms. Most metals' empty p shells aren't projected on, so their neighbours' counts and shares take in part of that weight.", "The d shell of U is wide enough to take in part of the neighbours' states, so its weight in the filled states can be too high.", "These states are calculated without spin–orbit coupling, which would split Br 4p and Rb 4p.", "The remaining notes are on the crystal's structure and ground state.", "The ground state's moments on uranium are the spins alone, without the orbital moments that spin–orbit coupling brings. The real moments on uranium, and their order, may be quite different, or they may vanish.", "In our tests on UO₂, CeO₂ and CeF₃, the gap in r²SCAN+U was about 1 to 3 eV too narrow (against the measured gaps in Chen and Kaltsoyannis, J. Phys. Chem. C 126, 11426, 2022; Lukens et al., Chemical Science, 2023; and Itoh et al., Journal of Luminescence, 2009).", "With spin–orbit coupling a gap in r²SCAN+U is usually too narrow, so it needn't be nearer the real one than the gap without.", "r²SCAN+U can choose the wrong magnetic order, or give one to a crystal that really has none."], "caution": "The crystal's structure or ground state is in some doubt; see the notes after the results.", "structure": {"cell": {"a": 13.295, "b": 7.411, "c": 7.643, "beta": 124.1}, "sites": [["Rb", "4i", 0.2429, 0, 0.7167], ["U", "2a", 0, 0, 0], ["Br", "4i", 0.2513, 0, 0.1826], ["Cl", "8j", 0.0366, 0.2464, 0.276]], "relaxed_in": "r²SCAN+U (U = 1 eV on uranium)", "starting_structure": "a calculated one from the Alexandria database"}, "values": {"filled_shells": {"Rb 4p": {"electrons_per_atom": 6.0, "centre_eV": -10.04, "lower_mark_eV": -10.1, "upper_mark_eV": -10.0}, "U 6d": {"electrons_per_atom": 2.2, "centre_eV": null, "lower_mark_eV": null, "upper_mark_eV": -2.5}, "U 5f": {"electrons_per_atom": 2.8, "centre_eV": -0.78, "lower_mark_eV": -2.4, "upper_mark_eV": 0.0}, "Br 4p": {"electrons_per_atom": 5.4, "centre_eV": -1.84, "lower_mark_eV": -2.9, "upper_mark_eV": -1.4}, "Cl 3p": {"electrons_per_atom": 5.4, "centre_eV": -2.55, "lower_mark_eV": -3.5, "upper_mark_eV": -1.7}}, "shares_within_0.3_eV_of_the_valence_band_top_percent": {"U 5f": 83, "Br 4p": 9, "Cl 3p": 8, "the rest": 1}, "shares_within_0.3_eV_of_the_conduction_band_bottom_percent": {"U 5f": 86, "Cl 3p": 9, "Br 4p": 3, "the rest": 2}, "shares_of_the_highest_filled_state_percent": {"U 5f": 79, "Br 4p": 11, "Cl 3p": 10}, "shares_of_the_lowest_empty_state_percent": {"U 5f": 86, "Cl 3p": 9, "Br 4p": 2, "the rest": 3}, "other_spins_edge_below_the_valence_band_top_eV": 1.27, "other_spins_edge_above_the_conduction_band_bottom_eV": 0.93, "top_and_bottom_have_opposite_spins": false}, "ground_state": {"method": "r²SCAN+U", "program": "dft", "energy_above_hull_meV_per_atom": 3, "magnetic_order": "ferromagnetic", "kind_of_order_is_decided_in_this_method": false}, "notes_on_the_results": {"notes": ["Part of U 6d lies far down, among the s bands, which pull its lower mark down to −14.7 eV, and can pull its centre too, which comes out at −5.01 eV, so neither is given as a value.", "The highest energy at which Rb 4p holds most of the states is −10.00 eV, and the next band begins 6.15 eV above that.", "The remaining notes are on the crystal's structure and ground state.", "The crystal's relaxation moved far from the starting structure.", "The crystal's relaxation began in space group I4/mmm with 9 atoms in the primitive cell, and didn't keep that symmetry.", "The magnetic order is undecided, since the lowest states are too close to rank with confidence. The spins lie 7.4 Å or more apart and hardly couple, so they would be paramagnetic at all but the lowest temperatures.", "The gap depends on the order: in r²SCAN+U and on the same k-points, another state, with opposed spins and no net moment, has a gap that is 0.07 eV wider.", "The electrons with a U may settle in several states, and this is the lowest that a search found in this cell. An order of f orbitals can distort a crystal far more here than it really does."]}, "run_times": {"this_property": ["r²SCAN+U single point with density of states (9 atoms, 100 k-points, 900-point k-mesh for the density of states, spin-polarised): 1.9 min on 16 vCPUs (Intel Xeon)."]}}